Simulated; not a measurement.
{"formula": "BaLaCuRuO6", "space_group": "I-4", "property": "electric field gradients and quadrupole couplings", "method": {"name": "r²SCAN+U (U = 3 eV on Cu)", "program": "dft", "known_error": "In our tests on 74 crystals, none a known magnet or with a U, 83 quadrupole couplings lay typically 10% from the measured ones, but small ones can be far off, and in four salts with nearly degenerate d orbitals Fe's Mössbauer splittings were mostly 1.6 to 3 times too large."}, "notes": ["The gradients are for atoms at rest. Vzz is the tensor's principal value of largest size. A coupling is the size of eQVzz/h, for the isotope's tabulated quadrupole moment Q (Stone, IAEA, INDC(NDS)-0833, 2021). A site's number counts its element's sites in the structure's order.", "The gradients are those of the magnetic state, whose order, uneven filling of the orbitals or slight distortion can give a site a gradient or an asymmetry that the structure's symmetry forbids. Where it makes a site's atoms differ, the largest is given. An NQR line leaves out the hyperfine field of that order, which would split it.", "The remaining notes are on the crystal's structure and ground state.", "r²SCAN+U can choose the wrong magnetic order, or give one to a crystal that really has none.", "Where Cu is beyond divalent, the gap and the moments can be false: r²SCAN with a U gave both to LaCuO₃, whose films are paramagnetic metals (Wang et al., arXiv:2504.07369, 2025)."], "caution": "The crystal's structure or ground state is in some doubt; see the notes after the results.", "values": {"sites": {"Ba": {"Vzz_1e21_V_per_m2": -3.8, "asymmetry": 0.0, "isotope": "137Ba", "quadrupole_coupling_size_MHz": 21.7, "highest_NQR_line_MHz": 10.8}, "La": {"Vzz_1e21_V_per_m2": -13.6, "asymmetry": 0.0, "isotope": "139La", "quadrupole_coupling_size_MHz": 67.7, "highest_NQR_line_MHz": 14.5}, "Cu": {"Vzz_1e21_V_per_m2": -19.3, "asymmetry": 0.0, "Vzz_axis": "along c", "isotope": "63Cu", "quadrupole_coupling_size_MHz": 102, "highest_NQR_line_MHz": 51.2}, "Ru": {"Vzz_1e21_V_per_m2": -4.97, "asymmetry": 0.0, "isotope": "101Ru", "quadrupole_coupling_size_MHz": 55.2, "highest_NQR_line_MHz": 16.6}, "O1": {"Vzz_1e21_V_per_m2": 6.11, "asymmetry": 0.65, "isotope": "17O", "quadrupole_coupling_size_MHz": 3.78, "highest_NQR_line_MHz": 1.06}, "O2": {"Vzz_1e21_V_per_m2": 8.67, "asymmetry": 0.42, "isotope": "17O", "quadrupole_coupling_size_MHz": 5.37, "highest_NQR_line_MHz": 1.56}}}, "structure": {"cell": {"a": 5.458, "c": 8.527}, "sites": [["Ba", "2a", 0, 0, 0], ["La", "2b", 0, 0, 0.5], ["Cu", "2c", 0, 0.5, 0.25], ["Ru", "2d", 0, 0.5, 0.75], ["O", "4f", 0, 0.5, 0.5211], ["O", "8g", 0.197, 0.2011, 0.7301]], "relaxed_in": "r²SCAN+U (U = 3 eV on Cu)", "starting_structure": "a calculated one from the Alexandria database"}, "ground_state": {"method": "r²SCAN+U", "program": "dft", "energy_above_hull_meV_per_atom": 31, "magnetic_order": "antiferromagnetic"}, "notes_on_the_results": {"notes": ["By Löwdin's projections, Cu's d orbitals hold 9.27 electrons, and dxy + dx²−y² − (dxz + dyz)/2 − dz² is −0.63, with z along the axis of Vzz. These counts move charge from anions to cations, so they compare only between sites with like neighbours, and to about 0.03 electron. A positive imbalance makes Vzz more positive, but uneven p orbitals, which aren't counted, often outweigh it.", "The remaining notes are on the crystal's structure and ground state.", "In rougher runs, whose k-points may differ, another magnetic order lies only 1.9 meV per Cu or Ru atom above the one that is given, and has a gap in r²SCAN+U that is about 0.5 eV wider.", "The electrons with a U may settle in several states, and this is the lowest that a search found in this cell.", "The crystal has moments on Ru, which has no U, and in our tests on such compounds the gap in r²SCAN+U was typically a third of HSE06's.", "The ground state leaves out spin–orbit coupling, which is strong on Ru, and can change or remove the moments, and with them the order and any gap."]}, "run_times": {"this_property": ["r²SCAN+U single point with electric field gradients (20 atoms, 150 k-points, spin-polarised): 23 s on 16 vCPUs (AMD EPYC).", "r²SCAN+U single point (20 atoms, 150 k-points, spin-polarised): 30 s on 16 vCPUs (AMD EPYC).", "Together these used 14 vCPU-minutes."]}}